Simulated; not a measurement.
{"formula": "CeHf3O8", "space_group": "P1", "property": "Seebeck coefficient against doping and temperature", "of": {"carriers": "holes"}, "method": {"name": "Boltzmann equation at a constant relaxation time, on HSE06's bands with spin–orbit coupling, as our own script fitted them to its levels and r²SCAN's", "program": "The DFT code and BoltzTraP2 26.3.1", "known_error": "In our only tests with gaps over 1 eV in r²SCAN, on three oxides and TiCoSb, whose gaps reach 2.2 eV, it fell short of all 14 measured coefficients, typically by a third."}, "notes": ["BoltzTraP2 interpolated the bands from 269 k-points that symmetry leaves distinct, and misses further points near the edges by about 1 meV.", "Each mass is that of one parabolic band with as many holes and the same conductivity or Seebeck coefficient.", "The values without an axis are for grains of all orientations side by side. In so low a symmetry the axes are the conductivity's principal ones, which are found anew at each doping and temperature.", "While one sign of carrier conducts, the coefficient depends on how the relaxation time changes with energy, and not on its length. The second set of values has scattering in proportion to the density of states, which in doped crystals missed measurements by more, nearly always falling short, and sometimes had the wrong sign.", "Doping only moves the Fermi level in the static crystal's bands, which is crude at 10²¹ per cm³. Phonon drag and polarons are left out, and whether the crystal can be so doped or so heated isn't calculated.", "The remaining notes are on the crystal's structure and ground state.", "The gap in r²SCAN is typically 20 to 30% too narrow, by our tests.", "With spin–orbit coupling a gap in r²SCAN is usually too narrow, so it needn't be nearer the real one than the gap without."], "caution": "Some of these results are doubtful; see the notes after them.", "structure": {"cell": {"a": 5.154, "b": 5.175, "c": 5.311, "alpha": 91.42, "beta": 90.39, "gamma": 91.58}, "sites": [["Ce", "1a", 0, 0, 0], ["Hf", "1a", 0.0246, 0.5139, 0.4563], ["Hf", "1a", 0.4815, 0.5132, 0.9538], ["Hf", "1a", 0.4838, 0.0194, 0.513], ["O", "1a", 0.2192, 0.2694, 0.705], ["O", "1a", 0.244, 0.7559, 0.74], ["O", "1a", 0.2951, 0.7592, 0.2535], ["O", "1a", 0.2996, 0.2706, 0.2233], ["O", "1a", 0.6626, 0.1782, 0.8456], ["O", "1a", 0.7218, 0.6904, 0.6495], ["O", "1a", 0.8116, 0.6293, 0.1434], ["O", "1a", 0.8166, 0.1615, 0.365]], "relaxed_in": "r²SCAN", "starting_structure": "an ordered model of a disordered alloy, made by putting other elements into a structure from the Materials Project or the Crystallography Open Database and relaxing it with the learned potential PET-OMat"}, "values": {"net_doping_per_cm3": [1e+18, 1e+19, 1e+20, 1e+21], "seebeck_coefficient_microvolt_per_K": {"300 K": [642, 445, 254, 106], "600 K": [758, 560, 364, 185], "900 K": [820, 622, 424, 234]}, "seebeck_coefficient_with_scattering_by_density_of_states_microvolt_per_K": {"300 K": [567, 370, 181, 38], "600 K": [672, 474, 278, 102], "900 K": [738, 540, 343, 156]}, "seebeck_coefficient_by_axis_microvolt_per_K": {"best conducting": {"300 K": [639, 442, 251, 106], "600 K": [757, 558, 363, 184], "900 K": [814, 616, 418, 227]}, "second": {"300 K": [642, 444, 252, 95], "600 K": [747, 548, 352, 172], "900 K": [815, 617, 420, 231]}, "third": {"300 K": [669, 472, 282, 128], "600 K": [791, 593, 396, 214], "900 K": [857, 659, 461, 271]}}, "conductivity_over_relaxation_time_1e18_per_ohm_m_s": {"300 K": [0.011, 0.11, 1.1, 8.6], "600 K": [0.0081, 0.08, 0.79, 7.0], "900 K": [0.0061, 0.061, 0.61, 5.6]}, "conductivity_over_relaxation_time_by_axis_1e18_per_ohm_m_s": {"best conducting": {"300 K": [0.023, 0.23, 2.2, 17], "600 K": [0.016, 0.16, 1.6, 14], "900 K": [0.012, 0.12, 1.2, 11]}, "second": {"300 K": [0.0081, 0.081, 0.79, 6.2], "600 K": [0.0055, 0.055, 0.54, 4.6], "900 K": [0.004, 0.04, 0.4, 3.6]}, "third": {"300 K": [0.0028, 0.028, 0.28, 2.7], "600 K": [0.0026, 0.026, 0.26, 2.5], "900 K": [0.0023, 0.023, 0.23, 2.2]}}, "fermi_level_below_the_valence_band_top_eV": {"300 K": [-0.13, -0.07, 0.0, 0.09], "600 K": [-0.33, -0.21, -0.09, 0.05], "900 K": [-0.56, -0.38, -0.2, -0.01]}, "conductivity_mass_in_electron_masses": {"300 K": [2.5, 2.5, 2.6, 3.3], "600 K": [3.5, 3.5, 3.6, 4.1], "900 K": [4.6, 4.6, 4.6, 5.0]}, "seebeck_mass_in_electron_masses": {"300 K": [3.2, 3.2, 3.3, 3.8], "600 K": [3.9, 3.9, 3.9, 4.2], "900 K": [4.2, 4.2, 4.2, 4.3]}, "highest_power_factor_over_relaxation_time_1e10_W_per_m_K2_s": {"300 K": 9.6, "600 K": 24, "900 K": 31}, "doping_at_that_power_factor_per_cm3": {"300 K": 7e+20, "600 K": 1e+21, "900 K": 1e+21}, "seebeck_coefficient_at_that_power_factor_microvolt_per_K": {"300 K": 126, "600 K": 185, "900 K": 234}, "gap_of_these_bands_eV": 3.54}, "ground_state": {"method": "r²SCAN", "program": "dft", "energy_above_hull_meV_per_atom": 56, "magnetic_order": "none"}, "notes_on_the_results": {"notes": ["The bands are r²SCAN's, corrected by a fit to HSE06's own levels at 49 k-points. Near the edges the fit misses a point that is left out of it by about 4 meV, on average.", "The bands have a gap of 3.54 eV, against a gap of 2.08 eV in r²SCAN with spin–orbit coupling. HSE06 places f bands only roughly, so these results would be unreliable if the narrow f bands of Ce lay near a band edge, which this calculation doesn't tell.", "Within 0.3 eV of their top, the valence bands have maxima at Γ (one valley), at Γ (one valley, 0.15 eV lower) and at the zone-boundary point k = (0, 0, 0.5) (one valley, with one spin, 0.22 eV lower). Here k is in the reciprocal axes of the conventional cell. Valleys with a barrier of under 15 meV between them count as one. Where the coupling parts the spins, a valley that is named for a point may lie beside it.", "The highest power factor is sought among the dopings of 10¹⁷ to 10²¹ per cm³ that give the coefficient the carriers' own sign, and leave the Fermi level within 0.5 eV of the gap. At 600 and 900 K it is still rising at one of those limits."]}, "run_times": {"this_property": ["r²SCAN+SOC single point with band energies, 6 runs (12 atoms, 72 k-points): from 30 s (bands at 8 k-points) to 83 s (bands at 92 k-points) on 16 vCPUs (AMD EPYC), summing to 5.8 min.", "Gaussian-process model of a hybrid's correction to the bands, 3 runs: 3 to 4 s each on 4 vCPUs (AMD EPYC), summing to 10 s.", "HSE06+SOC single point with band energies, 2 runs (12 atoms, 36 k-points, light settings): 8.9 min (bands at 12 k-points) and 9.7 min (bands at 18 k-points) on 16 vCPUs (AMD EPYC).", "BoltzTraP2, band interpolation and Boltzmann transport (12 atoms, 28 bands, 269 irreducible k-points): 12 s on 4 vCPUs (AMD EPYC).", "BoltzTraP2, band interpolation and search for valleys (12 atoms, 28 bands, 269 irreducible k-points): 4 s on 4 vCPUs (AMD EPYC).", "Together these used 6.5 vCPU-hours."]}}